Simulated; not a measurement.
{"formula": "SrSnO3", "space_group": "Imma", "property": "refractive index and optical absorption", "method": {"name": "r²SCAN by independent particles, moved to HSE06's gap, without excitons, local fields, phonons or spin–orbit coupling", "program": "dft", "known_error": "In our tests on 54 crystals with direct gaps over 1.2 eV, it missed the refractive index measured below the gap by 3% on average, while Abbe numbers were about a quarter too high, and absorption near the edge was often only half the measured."}, "notes": ["The onsets share the error of HSE06's gap. In our tests on 31 oxides and halides of Zn, Cd, Ga, In, Ge, Sn or Sb, HSE06's gap was nearly always narrower than the measured one, by 0.55 eV on average.", "The remaining notes are on the crystal's structure and ground state.", "The gap in r²SCAN is typically 20 to 30% too narrow, by our tests."], "values": {"refractive_index_at_long_wavelengths": 1.92, "electronic_permittivity": 3.69, "refractive_index_at_589_nm": 1.96, "refractive_index_at_589_nm_by_polarisation": {"along a": 1.95, "along b": 1.96, "along c": 1.97}, "birefringence_at_long_wavelengths": 0.02, "birefringence_at_589_nm": 0.021, "abbe_number": 33, "onset_of_direct_absorption_at_1_per_μm_eV": 4.04, "onset_above_band_gap_eV": 0.56, "onset_of_direct_absorption_at_10_per_μm_eV": 4.56, "direct_absorption_at_589_nm_per_μm": 0, "efficiency_of_an_ideal_solar_cell_0.5_μm_thick_by_direct_absorption_percent": 0.0}, "structure": {"cell": {"a": 5.717, "b": 8.05, "c": 5.763}, "sites": [["Sr", "4e", 0, 0.25, 0.4927], ["Sn", "4a", 0, 0, 0], ["O", "4e", 0, 0.25, 0.9267], ["O", "8g", 0.25, 0.0402, 0.25]], "relaxed_in": "r²SCAN", "starting_structure": "a calculated one from the Materials Project"}, "ground_state": {"method": "r²SCAN", "program": "dft", "energy_above_hull_meV_per_atom": 0, "magnetic_order": "none"}, "notes_on_the_results": {"notes": ["Every transition is moved up by 0.92 eV, which makes the least direct gap 3.52 eV, as in HSE06. The band gap in HSE06 is 3.47 eV, and without phonons nothing is absorbed between the two.", "The transition across r²SCAN's least direct gap, at Γ, is forbidden or nearly so: its Kane energy 2|p|²/m is under 0.01 eV. The first transition at that point whose mean Kane energy is 1 eV or more lies 0.50 eV higher.", "Direct absorption that is under 1 per μm, but can still matter in a thick piece, begins at the least direct gap of 3.52 eV.", "Some polarisation reaches 1 per μm at 4.00 eV, and at 4.13 eV all of them do, a spread of 0.13 eV. By axis, it is first reached at 4.00 eV along a, 4.05 eV along b and 4.13 eV along c.", "Up to 11 eV, the mean ε₂, smoothed, has a peak of 4.8 at 9.8 eV."]}, "run_times": {"this_property": ["HSE06 single point with band energies (10 atoms, 4×4×4 k-mesh, bands at 1 k-point): 27 s on 16 vCPUs (AMD EPYC).", "r²SCAN single point with independent-particle optics, 2 runs (10 atoms, 5×5×5 k-mesh): 10 s (1 k-point for the optics, 27 empty bands) and 1.8 min (40 empty bands) on 4 vCPUs (Intel Xeon).", "Together these used 15 vCPU-minutes."]}}